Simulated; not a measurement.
{"formula": "ZrPd2Pt8", "space_group": "C2/m", "property": "optical response and colour of a metal", "method": {"name": "r²SCAN", "program": "dft", "known_error": "In our tests on 21 metals, its reflectance near 633 nm missed the measured one by 4 percentage points in the median, but by 19 to 28 in copper, TiN and AuAl₂, and in an earlier test by 38 in VN."}, "notes": ["The spectrum is that of independent particles, without local fields or spin–orbit coupling. The free electrons' damping isn't calculated, but taken as 0.1 eV. The transitions between bands are smeared by 0.1 eV, and their lifetimes, which would smooth peaks and dips, are left out.", "A reflectance is a flat surface's at normal incidence, and the colour is that of its mirror reflection in daylight. They and ε are means over polarisations. The film is free-standing and has that mean ε, and the sunlight is AM1.5G. The sphere is far smaller than the wavelength, and a value for a range is a mean over photon energy.", "The lowest plasmon is taken as the first energy at which ε₁ rises through zero with an ε₂ under 2, or under 5 if that zero is sharp."], "values": {"unscreened_plasma_energy_of_free_electrons_eV": 3.35, "least_unscreened_plasma_energy_over_polarisations_eV": 3.21, "polarisation_of_plasmon_and_onset": "none, as they are those of the mean ε", "lowest_plasmon_eV": null, "interband_onset_eV": null, "reflectance_percent": {"450 nm": 61, "550 nm": 69, "633 nm": 72, "650 nm": 72}, "permittivity_at_633_nm": {"ε1": -17, "ε2": 27}, "interband_ε2": {"0.5 eV": 151, "0.75 eV": 101, "1 eV": 73, "1.25 eV": 57, "1.5 eV": 42, "2 eV": 26, "3 eV": 14, "5 eV": 7.2}, "plasmonic_quality_−ε1/ε2_at_633_nm": 0.65, "colour_CIELAB": {"L*": 86, "a*": 0, "b*": 6, "C*": 6}, "sunlight_absorbed_by_an_opaque_piece_percent": 29, "daylight_through_a_10_nm_film_percent": 18, "width_of_hyperbolic_range_eV": 0.0, "absorption_of_a_small_sphere_in_water_um2_per_um3": {"400 to 700 nm": 13, "700 to 1350 nm": 2.6}, "mean_interband_ε2_from_800_to_2500_nm": 79}, "structure": {"cell": {"a": 14.361, "b": 3.934, "c": 6.31, "beta": 105.3}, "sites": [["Zr", "2a", 0, 0, 0], ["Pd", "4i", 0.276, 0, 0.3683], ["Pt", "4i", 0.0908, 0, 0.4439], ["Pt", "4i", 0.1823, 0, 0.9134], ["Pt", "4i", 0.365, 0, 0.8212], ["Pt", "4i", 0.4533, 0, 0.2757]], "relaxed_in": "r²SCAN", "starting_structure": "a calculated one from the Alexandria database"}, "ground_state": {"method": "r²SCAN", "program": "dft", "energy_above_hull_meV_per_atom": 18, "magnetic_order": "none"}, "notes_on_the_results": {"notes": ["The free electrons' plasma energy is 3.35 eV (3.5 at 4° from a, 3.4 along b and 3.2 nearly perpendicular to the ab plane). The mean ε₁ first rises through zero at 8.27 eV, but with an ε₂ of 3.6 that is too damped to count as a plasmon. With such a loss a zero counts only if its width is under a fifth of its energy, and this one's width is 5.75 eV. The mean ε has no plasmon up to 24 eV.", "The mean ε₂ of the transitions between bands is already over 1 at 0.3 eV, the lowest energy that is looked at, so no onset is given.", "At 633 nm, depending on the polarisation, the reflectance runs from 70 to 74%, a contrast of 4 points.", "The absorption of a small sphere of it in water has no strong, clear peak between 0.5 and 5 eV, but rises to 74 μm² per μm³ by 5 eV. The sphere's plasmon needs ε₁ near −3.5 and a small ε₂."]}, "run_times": {"this_property": ["r²SCAN single point with independent-particle optics (11 atoms, 405 k-points, 205 bands, k·p interpolation between the k-points): 87 s on 16 vCPUs (AMD EPYC)."]}}